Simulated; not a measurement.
{"formula": "GaSb", "space_group": "F-43m", "property": "a structure, formation energy and energy above competing phases from up to four learned potentials", "method": {"name": "a look by learned potentials, starting from the crystal as relaxed in r²SCAN+rVV10", "program": "UPET 0.3.1; MACE 0.3.16; ASE 3.30", "run_in": "the learned potential PET-MAD", "as_run": ["Learned potentials relaxed the crystal again, with its symmetry kept, so the structure and all values here come from their relaxations and not from DFT's. They give no moments and no gap. This is PET-MAD's structure."], "in_general": "Up to four learned potentials, and not DFT, relax the crystal, its elements and its likeliest competing phases: PET-MAD 1.6 and PET-OMATPES, which learned r²SCAN, and PET-OMat and MACE-MPA-0, which learned PBE. The first that suits it gives the values. None has dispersion or tells magnetic orders apart. For nine in ten dense, nonmagnetic crystals, volume was within 1% of r²SCAN's, and energy above competing phases within 25 meV per atom. ASE relaxes each structure, and our own scripts compare their energies. A gas is taken as a solid, with a fixed correction to r²SCAN's gas in the potentials that learned that functional."}, "notes": ["potential | learned from | space group | volume (Å³ per atom) | formation energy (eV per atom) | height above the lowest mixture (meV per atom) | height above the formula's lowest other listed structure (meV per atom)", "Fixed settings of the potentials' relaxations of a crystal and its competing phases, unless a run says otherwise: BFGS moves the atoms and the cell together, in steps of up to 0.15 Å, until the forces are under 0.003 eV/Å or ten energies in a row lie within 0.04 meV per atom. It stops after 300 steps, or fewer in a cell of over 20 atoms, and has then settled only if its energy moved by under 2 meV per atom in the last fifth of those steps."], "structure": {"cell": {"a": 6.104}, "sites": [["Ga", "4a", 0, 0, 0], ["Sb", "4c", 0.25, 0.25, 0.25]], "relaxed_in": "r²SCAN+rVV10", "starting_structure": "a calculated one from the Materials Project"}, "values": {"volume_in_a_learned_potential_at_its_own_relaxed_structure_in_Å³_per_atom": 28.9, "formation_energy_in_a_learned_potential_at_its_own_relaxed_structures_in_eV_per_atom": -0.236, "energy_above_competing_phases_in_a_learned_potential_at_its_own_relaxed_structures_in_meV_per_atom": -236}, "notes_on_the_results": {"notes": ["Learned potentials relaxed the crystal again, with its symmetry kept, so the structure and all values here come from their relaxations and not from DFT's. They give no moments and no gap. This is PET-MAD's structure.", "Relaxed GaSb: space group F-43m, 2 atoms in the primitive cell, 28.90 Å³ per atom, 5.50 g/cm³", "{\"group\": \"F-43m\", \"cell\": {\"a\": 6.138}, \"sites\": [[\"Ga\", \"4a\", 0, 0, 0], [\"Sb\", \"4c\", 0.25, 0.25, 0.25]]}", "Neighbours: Ga has 4 Sb at 2.66 Å [tetrahedron]. Sb has 4 Ga at 2.66 Å [tetrahedron].", "PET-MAD | r²SCAN | F-43m | 28.90 | −0.236 | −236 | −12", "PET-OMATPES | r²SCAN | F-43m | 28.79 | −0.236 | −236 | −2", "PET-OMat | PBE | F-43m | 30.01 | −0.141 | −141 | −3", "MACE-MPA-0 | PBE | F-43m | 29.83 | −0.160 | −160 | 5", "Each potential's energies are on its own scale. It relaxed the elements too, and the listed phase that was likeliest to compete: one other structure of this formula. In PET-MAD the energy above these competing phases is −236 meV per atom, which is the height above the mixture.", "In each potential, the lowest mixture is 50% elemental Ga (space group Cmce) and 50% elemental Sb (space group R-3m), by atoms. In each potential, the formula's lowest other listed structure is GaSb (from the Materials Project, space group P6_3mc).", "Relaxing the crystal took 2 steps in PET-MAD, 2 steps in PET-OMATPES (from PET-MAD's result), 3 steps in PET-OMat and 3 steps in MACE-MPA-0."]}, "run_times": {"this_calculation": ["The learned potentials MACE-MPA-0, PET-MAD, PET-OMat and PET-OMATPES, relaxation in each, 6 runs: from 12 s to 23 s (both of those: 2 atoms) on 4 vCPUs, summing to 1.8 min."]}}